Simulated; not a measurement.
{"title": "On CdF₂(111), one Cd atom takes 1 Br in exchange for the surface's halide", "sort": "ligand exchange", "process": "A model of a step in thermal atomic layer etching. Materials and reagents are varied systematically, so this pair needn't be a known or workable etch.", "surface": "CdF₂(111). The reacting atom is one of the top Cd atoms, chosen for its low coordination. It starts with 7 F as neighbours, of which no F is terminal.", "notation": "Each energy is that of its equation's right side less the left, so it's negative where energy is released. What isn't in square brackets is a gas.", "series": [{"series": "On fluorides and fluorinated surfaces, a metal atom takes 1 Br in exchange for the surface's halide", "what_changes": "the surface", "here": "CdF₂(111)"}, {"series": "On the (111) face of a fluorite difluoride, a metal atom takes 1 Br in exchange for the surface's halide", "what_changes": "the compound", "here": "CdF₂"}, {"series": "On CdF₂(111), one Cd atom takes 1 of an anionic ligand in exchange for the surface's halide", "what_changes": "the ligand", "here": "Br"}, {"series": "On CdF₂(111), one Cd atom takes one Br after another", "what_changes": "their number", "here": 1}], "method": {"slab": "The slab was cut from the crystal, at r²SCAN+rVV10's lattice, as a stoichiometric and nonpolar one whose ending the learned potential PET-MAD chose. Both its sides were relaxed in r²SCAN+rVV10 before its lowest atoms were held. For this record DFT relaxed all but the 24 held atoms of the slab's 108 (Cd₃₆F₇₂), in a periodic cell of 13.14 by 13.14 Å at 60° (1.50 nm²) that is 27.5 Å high.", "dft": "Plane-wave PAW DFT in our DFT code, with a cutoff of 570 eV (around which the plane waves fade out), the Γ point alone, Gaussian smearing of 0.02 eV and a dipole correction. Each gas is one molecule in a box, at the same cutoff. Structures were converged on r²SCAN+rVV10's own forces, to 0.03 eV/Å unless a doubt says otherwise, by our optimiser, in which a learned potential only chooses the next point. Each energy is then a single point with a search for lower electronic states, magnetic ones included. The values in HSE06-D3(BJ), rev-vdW-DF2, RPBE and ωB97M-V are such single points on r²SCAN+rVV10's structures, and not those methods' own minima or saddles. RPBE has no dispersion term, so can put a state that dispersion binds, as it does a large adsorbed molecule, far too high.", "search": "Each changed surface was searched with the potential PET-MAD-S 1.6, learned from r²SCAN without spin, with D3(BJ) added, in 144 to 480 relaxations from random starts, short hot dynamics, ligands placed anew and hops of anions. Only forms in which every ligand is whole and bonded to the reacting atom, and no other metal atom has moved by over 1.6 Å, were counted. Those counts include a deeper search, from new starts and with more moves of anions, for the surface without its Cd atom and 2 F. The vacancy was also searched without the limit on moves, which gained 0.1 eV at most. Molecules' shapes and spins were searched with the learned potential OrbMol-v2. DFT relaxed the lowest one or few of each, and its own lowest is given. A lower form may exist.", "crystal": "The bulk crystal is CdF₂ in the space group Fm-3m, relaxed in r²SCAN+rVV10, with a 7×7×7 mesh of k-points."}, "known_errors": ["This sort missed our check against the temperatures at which chlorosilanes and TiCl₄ begin to etch fluoride powders, which tests only an order. Over 17 cases, the energy of an atom's whole removal from one flat face in r²SCAN+rVV10 put 28 of 38 like pairs (74%) in the measured order, where the mark was 75% and chance gives 50%. Those cases rest on seven slabs, and no other ligand or sort of surface was tested.", "A search with twice the effort and another seed led DFT to a form of one of the changed surfaces over 0.1 eV lower in 11 of 46 repeated cases (by up to 1.33 eV). Those repeats were made without any deeper search. On halides, slabs with 1.5 to 2.1 times the atoms changed 12 cases' energies by 0.076 eV on average (2.1% of their mean size), and by at most 0.22. VASP, on the same structures and where it found the same total moments, changed 26 cases' energies by 0.035 eV on average (1.3% of their mean size), and by at most 0.18. A finer k-mesh changed 24 cases' energies by 0.007 eV on average (0.2% of their mean size), and by at most 0.08.", "With two or more ligands on the atom, one search alone can miss a far lower form. ", "Molecules and crystals passed our check of the changes between like cases, against measured or tabulated enthalpies, which include the vibrations that these energies lack. r²SCAN+rVV10's mean errors, with their shares of the enthalpies' mean size, were 0.17 eV (5%) for 19 sublimations of halides, 0.10 eV (9%) for 13 gaseous dimers and adducts, 0.31 eV (33%) for 9 gas reactions that each exchange two to four F for Cl (half of it from InF₃ alone) and 0.33 eV (35%) for 4 reactions that form gaseous acetylacetonates. In the first two groups its values mostly lie above the enthalpies. On r²SCAN+rVV10's structures the four shares were 4, 8, 50 and 52% in HSE06-D3(BJ); 11, 10, 39 and 46% in rev-vdW-DF2; 43, 42, 41 and 53% in RPBE; 4, 5, 35 and 24% in ωB97M-V.", "Energies are electronic ones, extrapolated to no smearing, with no zero-point, thermal or entropy terms and no spin–orbit coupling. They hold for this slab and coverage, and the slab's size wasn't varied for this case.", "These are differences between minima. No barrier was calculated, nor any decomposition of the ligands, and each gas is the one written molecule, though some would condense or form larger ones."], "values": [{"quantity": "energy to take up the last ligand from its acid", "definition": "[the starting surface] + HBr → [the surface with 1 Br on its Cd atom and 1 F fewer] + HF", "eV": {"r²SCAN+rVV10": -1.03, "HSE06-D3(BJ)": -1.22, "rev-vdW-DF2": -0.98, "RPBE": -0.73, "ωB97M-V": -1.01}, "agreement": "The 4 methods with dispersion agree on the sign, and span 0.24 eV, or 23% of r²SCAN+rVV10's value. RPBE, without dispersion, has the same sign as r²SCAN+rVV10."}, {"quantity": "energy for the atom to leave with its ligands", "definition": "[the surface with 1 Br on its Cd atom and 1 F fewer] → [the surface without its Cd atom and 2 F] + CdFBr", "eV": {"r²SCAN+rVV10": 4.72, "HSE06-D3(BJ)": 4.24, "rev-vdW-DF2": 3.74, "RPBE": 2.12, "ωB97M-V": 4.6}, "agreement": "The 4 methods with dispersion agree on the sign, and span 0.98 eV, or 21% of r²SCAN+rVV10's value. RPBE, without dispersion, has the same sign as r²SCAN+rVV10."}, {"quantity": "energy for the atom to leave as its plain halide", "definition": "[the starting surface] → [the surface without its Cd atom and 2 F] + CdF₂", "eV": {"r²SCAN+rVV10": 4.79, "HSE06-D3(BJ)": 4.23, "rev-vdW-DF2": 3.79, "RPBE": 2.42, "ωB97M-V": 4.73}, "agreement": "The 4 methods with dispersion agree on the sign, and span 1.00 eV, or 21% of r²SCAN+rVV10's value. RPBE, without dispersion, has the same sign as r²SCAN+rVV10."}, {"quantity": "energy of the whole removal from this site", "definition": "[the starting surface] + HBr → [the surface without its Cd atom and 2 F] + CdFBr + HF", "eV": {"r²SCAN+rVV10": 3.69, "HSE06-D3(BJ)": 3.02, "rev-vdW-DF2": 2.75, "RPBE": 1.4, "ωB97M-V": 3.59}, "agreement": "The 4 methods with dispersion agree on the sign, and span 0.94 eV, or 25% of r²SCAN+rVV10's value. RPBE, without dispersion, has the same sign as r²SCAN+rVV10."}, {"quantity": "energy of the whole removal from the bulk crystal", "definition": "[one Cd atom's share of the bulk crystal] + HBr → CdFBr + HF", "eV": {"r²SCAN+rVV10": 2.22, "HSE06-D3(BJ)": 1.75, "rev-vdW-DF2": 1.5, "RPBE": 0.49, "ωB97M-V": 2.07}, "agreement": "The 4 methods with dispersion agree on the sign, and span 0.72 eV, or 32% of r²SCAN+rVV10's value. RPBE, without dispersion, has the same sign as r²SCAN+rVV10."}, {"quantity": "energy to take up the last ligand from another reagent", "definition": "[the starting surface] + SiBr₄ → [the surface with 1 Br on its Cd atom and 1 F fewer] + SiFBr₃", "eV": {"r²SCAN+rVV10": -1.58, "HSE06-D3(BJ)": -1.62, "rev-vdW-DF2": -1.46, "RPBE": -1.18, "ωB97M-V": -1.55}, "agreement": "The 4 methods with dispersion agree on the sign, and span 0.16 eV, or 10% of r²SCAN+rVV10's value. RPBE, without dispersion, has the same sign as r²SCAN+rVV10."}, {"quantity": "energy of the whole removal from this site by that reagent", "definition": "[the starting surface] + SiBr₄ → [the surface without its Cd atom and 2 F] + CdFBr + SiFBr₃", "eV": {"r²SCAN+rVV10": 3.14, "HSE06-D3(BJ)": 2.61, "rev-vdW-DF2": 2.27, "RPBE": 0.94, "ωB97M-V": 3.05}, "agreement": "The 4 methods with dispersion agree on the sign, and span 0.87 eV, or 28% of r²SCAN+rVV10's value. RPBE, without dispersion, has the same sign as r²SCAN+rVV10."}], "states": {"about": "All of these are r²SCAN+rVV10's, unless a key names another method. An atom's number is its place in the cell, and a bonded neighbour is any atom within about 1.3 times the sum of the covalent radii. A slab's gap and edges are those of the whole thin slab at its k-points, surface states and underside included, so they aren't the material's own. Where a molecule has no bound empty level, its LUMO is a state of its box. The dipole is the whole cell's, and is positive where its positive end is on top. Numbers differ from state to state. Positions are those of the reacting atom, its ligands and their bonded neighbours, or of the atoms around a vacancy, with the vacuum along +z.", "each": [{"state": "the starting surface", "formula": "Cd₃₆F₇₂", "bonded_neighbours_Å": {"Cd30": "F82 2.32, F85 2.32, F83 2.33, F94 2.33, F49 2.33, F80 2.33, F92 2.33"}, "bonds_that_tie_it_to_the_surface_Å": {"Cd30": [2.32, 2.32, 2.33, 2.33, 2.33, 2.33, 2.33]}, "bader_charges_e": {"Cd30": 1.53}, "gap_eV": {"r²SCAN+rVV10": 3.99, "HSE06-D3(BJ)": 5.39}, "band_edges_from_the_vacuum_eV": {"r²SCAN+rVV10": {"highest_filled": -8.62, "lowest_empty": -4.63}, "HSE06-D3(BJ)": {"highest_filled": -9.58, "lowest_empty": -4.19}}, "dipole_e_Å": 0.01, "positions_Å": "Cd30 3.29 5.69 13.00; F49 1.09 5.69 12.21; F80 3.29 5.69 10.67; F82 4.38 3.79 12.22; F83 4.38 7.59 12.22; F85 2.19 7.59 13.78; F92 2.18 3.79 13.78; F94 5.47 5.69 13.78"}, {"state": "the surface with 1 Br on its Cd atom and 1 F fewer", "formula": "Cd₃₆BrF₇₁", "bonded_neighbours_Å": {"Cd30": "F49 2.28, F85 2.32, F92 2.32, F80 2.33, F82 2.35, F83 2.35, Br108 2.78"}, "bonds_that_tie_it_to_the_surface_Å": {"Cd30": [2.28, 2.32, 2.32, 2.33, 2.35, 2.35]}, "ligands'_bonds_to_metal_atoms_Å": ["Br: Br108–Cd30 2.78, Br108–Cd31 2.79, Br108–Cd35 2.78"], "rise_from_its_starting_place_Å": 0.02, "bader_charges_e": {"Cd30": 1.45, "Br108": -0.52}, "gap_eV": {"r²SCAN+rVV10": 3.37, "HSE06-D3(BJ)": 4.36}, "band_edges_from_the_vacuum_eV": {"r²SCAN+rVV10": {"highest_filled": -8.05, "lowest_empty": -4.68}, "HSE06-D3(BJ)": {"highest_filled": -8.6, "lowest_empty": -4.24}}, "dipole_e_Å": -0.04, "positions_Å": "Cd30 3.20 5.69 13.02; Cd31 6.61 7.66 13.02; Cd35 6.61 3.72 13.02; F49 1.06 5.69 12.22; F80 3.27 5.69 10.69; F82 4.40 3.82 12.24; F83 4.40 7.56 12.24; F85 2.15 7.61 13.77; F92 2.15 3.77 13.77; Br108 5.47 5.69 14.62"}, {"state": "HBr", "formula": "HBr", "bonded_neighbours_Å": {"H1": "Br2 1.42"}, "bader_charges_e": {"H1": 0.13, "Br2": -0.13}}, {"state": "HF", "formula": "HF", "bonded_neighbours_Å": {"H1": "F2 0.92"}, "bader_charges_e": {"H1": 0.72, "F2": -0.72}}, {"state": "the surface without its Cd atom and 2 F", "formula": "Cd₃₅F₇₀", "other_starts_relaxed_by_dft_lie_higher_by_eV": [0.18, 0.27], "bonded_neighbours_Å": {"F79": "Cd29 2.22, Cd6 2.25, Cd28 2.25", "F82": "Cd30 2.22, Cd7 2.22, Cd29 2.38", "F48": "Cd24 2.19, Cd23 2.25, Cd6 2.33", "F81": "Cd34 2.19, Cd32 2.25, Cd28 2.33", "F90": "Cd32 2.18, Cd23 2.18", "Cd23": "F90 2.18, F48 2.25, F88 2.33, F73 2.34, F49 2.37, F78 2.39", "Cd32": "F90 2.18, F81 2.25, F93 2.33, F83 2.34, F80 2.37, F78 2.39", "Cd7": "F82 2.22, F44 2.24, F71 2.24, F86 2.27, F45 2.28, F91 2.31"}, "gap_eV": {"r²SCAN+rVV10": 3.49, "HSE06-D3(BJ)": 4.94}, "dipole_e_Å": 0.08, "positions_Å": "Cd7 3.45 9.62 12.95; Cd23 0.04 3.79 13.03; Cd32 3.27 1.93 13.03; F48 0.89 5.75 12.31; F79 3.29 5.69 10.60; F81 4.53 3.65 12.31; F82 4.47 7.74 12.34; F90 1.91 3.31 14.03"}, {"state": "CdFBr", "formula": "CdBrF", "bonded_neighbours_Å": {"Cd1": "F2 1.93, Br3 2.37"}, "bader_charges_e": {"Cd1": 1.13, "F2": -0.68, "Br3": -0.45}, "homo_lumo_gap_eV": {"r²SCAN+rVV10": 4.75, "HSE06-D3(BJ)": 5.56}, "positions_Å": "Cd1 7.85 8.09 8.14; F2 6.52 8.79 9.34; Br3 9.49 7.22 6.66"}, {"state": "CdF₂", "formula": "CdF₂", "bonded_neighbours_Å": {"Cd1": "F3 1.92, F2 1.92"}, "bader_charges_e": {"Cd1": 1.34, "F3": -0.67}}, {"state": "SiBr₄", "formula": "SiBr₄", "bonded_neighbours_Å": {"Si1": "Br4 2.19, Br3 2.19, Br5 2.19, Br2 2.19"}, "bader_charges_e": {"Si1": 2.72, "Br5": -0.68}}, {"state": "SiFBr₃", "formula": "SiBr₃F", "bonded_neighbours_Å": {"Si1": "F2 1.58, Br3 2.18, Br4 2.18, Br5 2.18"}, "bader_charges_e": {"Si1": 2.94, "F2": -0.86, "Br5": -0.69}}]}, "run_times": ["r²SCAN+rVV10 relaxation in our DFT code, with the learned potential PET-MAD choosing the steps, 8 runs (105 to 108 atoms): 30 to 62 s each on 16 vCPUs (AMD EPYC).", "r²SCAN+rVV10 single point in our DFT code, with a search for lower electronic states, 8 runs (105 to 108 atoms): 50 to 135 s each on 16 vCPUs (AMD EPYC, Intel Xeon 6975P-C).", "search for low forms with the learned potential PET-MAD and D3(BJ), 5 runs (105 to 108 atoms): 1,439 to 3,679 s each on 16 vCPUs (AMD EPYC, Intel Xeon).", "search for low forms with the learned potential PET-MAD and D3(BJ) (108 atoms): 2,340 s on 32 vCPUs (AMD EPYC).", "rev-vdW-DF2 single point in our DFT code, with a search for lower electronic states, 4 runs (105 to 108 atoms): 38 to 73 s each on 16 vCPUs (AMD EPYC).", "RPBE single point in our DFT code, with a search for lower electronic states, 4 runs (105 to 108 atoms): 29 to 41 s each on 16 vCPUs (AMD EPYC).", "HSE06-D3(BJ) single point in our DFT code, with a search for lower electronic states, 3 runs (105 to 108 atoms): 15 to 16 s each on one H200.", "ωB97M-V single point in our DFT code, with a search for lower electronic states, 3 runs (105 to 108 atoms): 32 to 40 s each on one H200.", "HSE06-D3(BJ) single point in our DFT code, with a search for lower electronic states (108 atoms): 361 s on 16 vCPUs (AMD EPYC).", "ωB97M-V single point in our DFT code, with a search for lower electronic states (108 atoms): 1,056 s on 16 vCPUs (AMD EPYC).", "search for a molecule's low forms with the learned potential OrbMol-v2, 6 runs (2 to 5 atoms): 9 to 16 s each on 8 vCPUs (AMD EPYC, Intel Xeon).", "r²SCAN+rVV10 relaxation of a molecule in our DFT code, with the learned potential OrbMol-v2 choosing the steps, 6 runs (2 to 5 atoms): 12 to 23 s each on 16 vCPUs (AMD EPYC).", "r²SCAN+rVV10 single point of a molecule in our DFT code, with a search for lower electronic states, 6 runs (2 to 5 atoms): 32 to 90 s each on 8 vCPUs (AMD EPYC, Intel Xeon).", "rev-vdW-DF2 single point of a molecule in our DFT code, with a search for lower electronic states, 6 runs (2 to 5 atoms): 18 to 85 s each on 8 vCPUs (AMD EPYC, Intel Xeon).", "RPBE single point of a molecule in our DFT code, with a search for lower electronic states, 6 runs (2 to 5 atoms): 9 to 25 s each on 8 vCPUs (AMD EPYC, Intel Xeon).", "HSE06-D3(BJ) single point of a molecule in our DFT code, with a search for lower electronic states, 4 runs (2 to 3 atoms): 19 to 42 s each on 8 vCPUs (AMD EPYC, AMD EPYC 9755).", "ωB97M-V single point of a molecule in our DFT code, with a search for lower electronic states, 4 runs (2 to 3 atoms): 59 to 247 s each on 8 vCPUs (AMD EPYC, Intel Xeon).", "HSE06-D3(BJ) single point of a molecule in our DFT code, with a search for lower electronic states, 2 runs (5 atoms): 11 s each on one H200.", "ωB97M-V single point of a molecule in our DFT code, with a search for lower electronic states (5 atoms): 17 s on one H100.", "ωB97M-V single point of a molecule in our DFT code, with a search for lower electronic states (5 atoms): 17 s on one H200.", "r²SCAN+rVV10 single point of the bulk crystal in our DFT code, with a search for lower electronic states (3 atoms): 3 s on 16 vCPUs (AMD EPYC).", "rev-vdW-DF2 single point of the bulk crystal in our DFT code, with a search for lower electronic states (3 atoms): 5 s on 16 vCPUs (AMD EPYC).", "RPBE single point of the bulk crystal in our DFT code, with a search for lower electronic states (3 atoms): 4 s on 16 vCPUs (AMD EPYC).", "HSE06-D3(BJ) single point of the bulk crystal in our DFT code, with a search for lower electronic states (3 atoms): 40 s on 16 vCPUs (AMD EPYC).", "ωB97M-V single point of the bulk crystal in our DFT code, with a search for lower electronic states (3 atoms): 17 s on one H200."]}